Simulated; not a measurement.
{"formula": "RbIBr3", "space_group": "Pmmn", "property": "band gap", "method": {"name": "HSE06, without phonons or spin–orbit coupling, but for the values that name the coupling", "program": "dft", "known_error": "In our tests HSE06 closed several narrow gaps, of up to 0.3 eV, and an optical one of 0.75 eV. A zero can also be false where the real crystal has a lower symmetry."}, "notes": ["The calculation keeps the crystal's symmetry, so it could miss a gap that needs orbitals or charges to order, or atoms to pair."], "caution": "The crystal's structure or ground state is in some doubt; see the notes after the results.", "structure": {"origin_choice": 2, "cell": {"a": 6.918, "b": 8.664, "c": 6.078}, "sites": [["Rb", "2a", 0.25, 0.25, 0.104], ["I", "2b", 0.25, 0.75, 0.5931], ["Br", "2b", 0.25, 0.75, 0.0931], ["Br", "4e", 0.25, 0.0596, 0.609]], "relaxed_in": "r²SCAN+rVV10", "starting_structure": "a calculated one from the Alexandria database"}, "values": {"band_gap_eV": 0.0, "band_gap_with_spin_orbit_eV": 0.0}, "ground_state": {"method": "r²SCAN+rVV10", "program": "dft", "energy_above_hull_meV_per_atom": 61, "band_gap_eV": 0.0, "band_gap_with_spin_orbit_eV": 0.0, "magnetic_order": "none"}, "notes_on_the_results": {"notes": ["When HSE06 is made self-consistent with spin–orbit coupling, there is still no gap.", "The remaining notes are on the crystal's structure and ground state.", "The crystal's relaxation began in space group P2_1/m with 10 atoms in the primitive cell, and ended within 0.03 Å of the higher symmetry of space group Pmmn.", "Another structure of this formula, one from Alexandria in space group Pmmn too but with its atoms arranged differently, lies 5 meV per atom below the crystal.", "In our runs, under 1% of the halogen-rich crystals that began from a measured structure were metals without moments. So the real crystal may distort, split its valences or take moments, and have a gap, though HSE06 seldom opened one in such a metal's own structure."]}, "run_times": {"this_property": ["HSE06 single point with band energies (10 atoms, 54 k-points, bands at 11 k-points): 30 s on 32 vCPUs (AMD EPYC).", "r²SCAN+SOC single point with band energies (10 atoms, 72 k-points, with a search for the band edges over many further k-points): 19 s on 16 vCPUs (Intel Xeon).", "HSE06+SOC single point with band energies (10 atoms, 54 k-points, bands at 3 k-points): 2.0 min on 32 vCPUs (Intel Xeon).", "r²SCAN single point (10 atoms, 24 k-points): 7 s on 4 vCPUs (Intel Xeon).", "r²SCAN single point (10 atoms, 240 k-points): 5 s on 16 vCPUs (AMD EPYC).", "r²SCAN single point with band energies (10 atoms, 144 k-points, bands at 207 k-points): 14 s on 16 vCPUs (Intel Xeon).", "Together these used 90 vCPU-minutes."]}}